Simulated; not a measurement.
{"formula": "Rb2BaP4O12", "space_group": "I-4", "property": "electric field gradients and quadrupole couplings", "method": {"name": "r²SCAN", "program": "dft", "known_error": "In our tests on 74 crystals, 83 quadrupole couplings of various elements lay typically 10% from the measured ones, and within 25% four times in five, though small ones can be far off."}, "notes": ["The gradients are for atoms at rest. Vzz is the tensor's principal value of largest size. A coupling is the size of eQVzz/h, for the isotope's tabulated quadrupole moment Q (Stone, IAEA, INDC(NDS)-0833, 2021). A site's number counts its element's sites in the structure's order.", "The remaining notes are on the crystal's structure and ground state.", "The gap in r²SCAN is typically 20 to 30% too narrow, by our tests."], "structure": {"cell": {"a": 7.71, "c": 10.694}, "sites": [["Rb", "4e", 0, 0, 0.1735], ["Ba", "2c", 0, 0.5, 0.25], ["P", "8g", 0.1554, 0.2131, 0.5305], ["O", "8g", 0.0494, 0.8088, 0.5604], ["O", "8g", 0.1286, 0.6892, 0.0445], ["O", "8g", 0.189, 0.7578, 0.3463]], "relaxed_in": "r²SCAN", "starting_structure": "a guess, made by putting other elements into another crystal's structure, and relaxing or resizing it with learned potentials"}, "values": {"sites": {"Rb": {"Vzz_1e21_V_per_m2": -4.01, "asymmetry": 0.28, "Vzz_axis": "at right angles to c", "isotope": "87Rb", "quadrupole_coupling_size_MHz": 13.0, "highest_NQR_line_MHz": 6.56}, "Ba": {"Vzz_1e21_V_per_m2": -3.97, "asymmetry": 0.0, "isotope": "137Ba", "quadrupole_coupling_size_MHz": 22.6, "highest_NQR_line_MHz": 11.3}, "P": {"Vzz_1e21_V_per_m2": -8.17, "asymmetry": 0.61}, "O1": {"Vzz_1e21_V_per_m2": 13.0, "asymmetry": 0.41, "isotope": "17O", "quadrupole_coupling_size_MHz": 8.03, "highest_NQR_line_MHz": 2.34}, "O2": {"Vzz_1e21_V_per_m2": 7.8, "asymmetry": 0.12, "isotope": "17O", "quadrupole_coupling_size_MHz": 4.83, "highest_NQR_line_MHz": 1.45}, "O3": {"Vzz_1e21_V_per_m2": 7.89, "asymmetry": 0.07, "isotope": "17O", "quadrupole_coupling_size_MHz": 4.89, "highest_NQR_line_MHz": 1.46}}}, "ground_state": {"method": "r²SCAN", "program": "dft", "energy_above_hull_meV_per_atom": 0, "magnetic_order": "none"}, "run_times": {"this_property": ["r²SCAN single point with electric field gradients (19 atoms, 5×5×5 k-mesh): 32 s on 4 vCPUs (Intel Xeon)."]}}